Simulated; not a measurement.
{"formula": "Pd5Bi", "space_group": "Cmme", "property": "orbital make-up of the electronic states", "method": {"name": "r²SCAN, with Löwdin's projections of the states", "program": "our DFT code", "known_error": "In our tests on 61 crystals, our DFT code and VASP agreed within 0.05 eV on a centre and 1 point on a share nine times in ten, but another choice of orbitals often changes a share by 10 to 60% of itself, and typically moves a centre by 0.1 eV, or by 0.3 for an early metal's d and 0.7 for a metal's p."}, "notes": ["Our DFT code projects the states on free atoms' orbitals, made orthogonal by Löwdin's method, and our own script averages over energy, so counts and shares are approximate.", "A shell's centre is the mean energy of the middle 80% of its filled states, over all its element's atoms, and its marks are the means around their 10% and 90% points. Its count includes its share of the bonds, so a formally empty shell has one too.", "Energies are from the Fermi level, and states are counted down to −12 eV, or −17 for Bi 6s and Bi 6p. A shell may have gaps between its marks, so its centre is a mean and needn't be a level. Weight in a distant band can pull a mark far out, and the centre too.", "Densities of states are of both spins, and are converged to about 5%, except beside narrow peaks and in dips. Those at the Fermi level are averaged over about 0.1 eV, so beside a steep edge they take in its tail.", "The rest of the states lies in shells that aren't named, such as most elements' outer s, or in no orbital, as between the atoms. Most metals' empty p shells aren't projected on, so their neighbours' counts and shares take in part of that weight.", "These states are calculated without spin–orbit coupling, which would split Bi 6p."], "caution": "The crystal's structure or ground state is in some doubt; see the notes after the results.", "values": {"filled_shells": {"Pd 4d": {"electrons_per_atom": 9.4, "centre_eV": -2.51, "lower_mark_eV": -4.4, "upper_mark_eV": -0.7}, "Bi 6s": {"electrons_per_atom": 1.7, "centre_eV": -11.5, "lower_mark_eV": -12.4, "upper_mark_eV": -3.6}, "Bi 6p": {"electrons_per_atom": 3.0, "centre_eV": -4.48, "lower_mark_eV": -6.0, "upper_mark_eV": -1.3}}, "states_at_the_fermi_level_per_eV_per_atom": 0.56, "mean_states_per_eV_per_atom_in_ranges_from_the_fermi_level": {"−1.5 to 0 eV": 1.47, "−0.3 to 0 eV": 0.8, "0 to 0.3 eV": 0.45, "0 to 1.5 eV": 0.39}, "shares_at_the_fermi_level_percent": {"Pd 4d": 71, "Bi 6p": 12, "Bi 6s": 5, "the rest": 12}, "states_at_the_fermi_level_per_eV_per_atom_of_its_element": {"Pd 4d": 0.48, "Bi 6s": 0.17, "Bi 6p": 0.39}}, "structure": {"cell": {"a": 5.729, "b": 7.899, "c": 8.686}, "sites": [["Pd", "4a", 0.25, 0, 0], ["Pd", "4g", 0, 0.25, 0.1731], ["Pd", "4g", 0, 0.25, 0.4945], ["Pd", "8l", 0.25, 0, 0.3392], ["Bi", "4g", 0, 0.25, 0.8231]], "relaxed_in": "r²SCAN", "starting_structure": "a calculated one, made by putting other elements into a structure from the Materials Project or the Crystallography Open Database and relaxing it with the learned potential PET-OMat"}, "ground_state": {"method": "r²SCAN", "program": "our DFT code", "energy_above_hull_meV_per_atom": 10, "magnetic_order": "none"}, "notes_on_the_results": {"notes": ["Within 1.5 eV of the Fermi level the density of states, per eV and atom and averaged over about 0.1 eV, is highest (2.07) at −0.85 eV. Within 1.5 eV of the Fermi level it is lowest (0.29) at the upper end of that range.", "The remaining notes are on the crystal's structure and ground state.", "The crystal lies 10 meV per atom above another structure of this formula, one from Alexandria in space group C2/m."]}, "run_times": {"this_property": ["Our DFT code, r²SCAN single point with density of states (12 atoms, 256 k-points, 1,568-point k-mesh for the density of states): 35 s on 16 vCPUs (AMD EPYC)."]}}